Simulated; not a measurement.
{"formula": "TiAu8Zn2", "space_group": "C2/m", "property": "orbital make-up of the electronic states", "method": {"name": "r²SCAN, with Löwdin's projections of the states", "program": "our DFT code", "known_error": "In our tests on 61 crystals, our DFT code and VASP agreed within 0.05 eV on a centre and 1 point on a share nine times in ten, but another choice of orbitals often changes a share by 10 to 60% of itself, and typically moves a centre by 0.1 eV, or by 0.3 for an early metal's d and 0.7 for a metal's p."}, "notes": ["Our DFT code projects the states on free atoms' orbitals, made orthogonal by Löwdin's method, and our own script averages over energy, so counts and shares are approximate.", "A shell's centre is the mean energy of the middle 80% of its filled states, over all its element's atoms, and its marks are the means around their 10% and 90% points. Its count includes its share of the bonds, so a formally empty shell has one too.", "In our tests against measurement (in arXiv:1505.05245 and arXiv:2007.11150), r²SCAN put the d states of Zn and Cd 1.6 to 3.2 eV too high.", "Energies are from the Fermi level, and states are counted down to −12 eV, or −17 for Ti 3d and Zn 3d. A shell may have gaps between its marks, so its centre is a mean and needn't be a level. Weight in a distant band can pull a mark far out, and the centre too.", "Densities of states are of both spins, and are converged to about 5%, except beside narrow peaks and in dips. Those at the Fermi level are averaged over about 0.1 eV, so beside a steep edge they take in its tail.", "These states are calculated without spin–orbit coupling, which would split Au 5d."], "caution": "Some of these results are doubtful; see the notes after them.", "structure": {"cell": {"a": 14.489, "b": 3.986, "c": 6.667, "beta": 107.5}, "sites": [["Ti", "2a", 0, 0, 0], ["Au", "4i", 0.1056, 0, 0.4549], ["Au", "4i", 0.1773, 0, 0.9078], ["Au", "4i", 0.3593, 0, 0.8101], ["Au", "4i", 0.4595, 0, 0.2702], ["Zn", "4i", 0.2773, 0, 0.3444]], "relaxed_in": "r²SCAN", "starting_structure": "a calculated one from the Alexandria database"}, "values": {"filled_shells": {"Ti 3d": {"electrons_per_atom": 2.9, "centre_eV": -2.27, "lower_mark_eV": -6.3, "upper_mark_eV": -0.2}, "Au 5d": {"electrons_per_atom": 9.7, "centre_eV": -4.97, "lower_mark_eV": -6.9, "upper_mark_eV": -3.1}, "Zn 3d": {"electrons_per_atom": 10.0, "centre_eV": -7.85, "lower_mark_eV": -8.1, "upper_mark_eV": -6.7}}, "states_at_the_fermi_level_per_eV_per_atom": 0.39, "mean_states_per_eV_per_atom_in_ranges_from_the_fermi_level": {"−1.5 to 0 eV": 0.32, "−0.3 to 0 eV": 0.34, "0 to 0.3 eV": 0.37, "0 to 1.5 eV": 0.56}, "shares_at_the_fermi_level_percent": {"Ti 3d": 41, "Au 5d": 16, "the rest": 43}, "states_at_the_fermi_level_per_eV_per_atom_of_its_element": {"Ti 3d": 1.75, "Au 5d": 0.083, "Zn 3d": 0.005}}, "ground_state": {"method": "r²SCAN", "program": "our DFT code", "energy_above_hull_meV_per_atom": 31, "magnetic_order": "antiferromagnetic", "kind_of_order_is_decided_in_this_method": false}, "notes_on_the_results": {"notes": ["Within 1.5 eV of the Fermi level the density of states, per eV and atom and averaged over about 0.1 eV, is highest (0.82) at +0.65 eV. It stays above half of that from +0.28 to +1.38 eV. Within 1.5 eV of the Fermi level it is lowest (0.26) at −0.40 eV.", "The rest of the states lies in shells that aren't named, such as most elements' outer s, or in no orbital, as between the atoms. At the Fermi level it is so large that the named shells are a poor description. Most metals' empty p shells aren't projected on, so their neighbours' counts and shares take in part of that weight.", "The remaining notes are on the crystal's structure and ground state.", "The magnetic order is undecided, since the lowest states are too close to rank with confidence. DFT often gives a metal weak moments that the real one lacks, so this one's may not be real.", "Spin–orbit coupling takes the ground state's largest spin moment from 0.48 to 0.30 μB."]}, "run_times": {"this_property": ["Our DFT code, r²SCAN single point with density of states (22 atoms, 150 k-points, 990-point k-mesh for the density of states, spin-polarised): 8.4 min on 16 vCPUs (Intel Xeon)."]}}